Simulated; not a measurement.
{"formula": "TlFeCl3", "space_group": "C2/m", "property": "magnetic ground state among collinear orders", "method": {"name": "r²SCAN+U+rVV10 (U = 2.5 eV on Fe)", "program": "our DFT code", "known_error": "On oxides and halides with a U in our tests, it told rightly whether a magnet has a net moment or is an antiferromagnet in 158 of 184, missed measured ordered moments by 0.3 μB on average, and gave an order to 10 of 11 that really have none. Its competing phases and elements may have used any of our builds. Put on one zero, their energies agreed within 0.13 meV per atom in nine of ten, but about one magnetic run in fifty ended in another state."}, "notes": ["The moments are spins alone, and a site's is that within a sphere whose radius is about 0.4 of its atom's shortest bond.", "A label such as Cl1 counts that element's sites, in the structure's order.", "The values with spin–orbit coupling rest on a further run, with no atom moved and the spins started along c. All the others leave it out.", "In our tests on five chlorides and bromides, the gap in r²SCAN with a U was up to 1.5 eV too narrow."], "caution": "Some of these results are doubtful; see the notes after them.", "values": {"magnetic_order": "antiferromagnetic", "kind_of_order_is_decided_in_this_method": true, "net_moment_μB_per_formula_unit": 0.0, "site_moments_μB": {"Fe": [3.47, -3.47], "Cl1": [0.06, -0.06], "Cl2": [0.05, -0.05]}, "with_spin_orbit": {"sizes_of_spin_moments_μB": {"Fe": 3.47}}, "without_it_on_the_same_k_points": {"sizes_of_spin_moments_μB": {"Fe": 3.47}}, "list_of_orders": [{"order": "the ground state's order (spins opposed in none of the Fe–Fe pairs at 3.42 Å, all at 4.68 Å, all at 6.17 Å and half at 6.28 Å)", "energy_meV_per_magnetic_atom": -0.8}, {"order": "spins opposed in none of the Fe–Fe pairs at 3.42 Å, all at 4.68 Å, none at 6.17 Å and all at 6.28 Å", "energy_meV_per_magnetic_atom": -0.8}, {"order": "spins opposed in none of the Fe–Fe pairs at 3.42 Å, none at 4.68 Å, none at 6.17 Å and all at 6.28 Å", "energy_meV_per_magnetic_atom": -0.6}, {"order": "spins opposed in none of the Fe–Fe pairs at 3.42 Å, all at 4.68 Å, none at 6.17 Å and none at 6.28 Å", "energy_meV_per_magnetic_atom": -0.6}, {"order": "parallel spins", "energy_meV_per_magnetic_atom": 0}, {"order": "spins opposed in all of the Fe–Fe pairs at 3.42 Å, none at 4.68 Å, all at 6.17 Å and none at 6.28 Å", "energy_meV_per_magnetic_atom": 0.2}]}, "structure": {"cell": {"a": 12.257, "b": 9.582, "c": 4.681, "beta": 91.28}, "sites": [["Tl", "4i", 0.2108, 0, 0.2399], ["Fe", "4g", 0, 0.3216, 0], ["Cl", "4i", 0.3956, 0, 0.7609], ["Cl", "8j", 0.1274, 0.2083, 0.7443]], "relaxed_in": "r²SCAN+U+rVV10 (U = 2.5 eV on Fe)", "starting_structure": "a calculated one from the Open Quantum Materials Database"}, "ground_state": {"method": "r²SCAN+U+rVV10", "program": "our DFT code", "energy_above_hull_meV_per_atom": 77}, "repeats": [{"of": "relaxation and ground state", "report": ["VASP relaxed TlFeCl₃ again in r²SCAN+U+rVV10, from our DFT code's structure and magnetic order, with VASP's own PAW files. Our DFT code's values are in brackets.", "It has space group C2/m, with a = 12.241 Å (12.257 Å), b = 9.611 Å (9.582 Å), c = 4.679 Å (4.681 Å), β = 91.18° (91.28°), and no atom shifted by more than 0.011 Å within the cell.", "Formation energy: −1.104 eV per atom (−1.154).", "Volume: 27.52 Å³ per atom (27.48).", "Gap: 2.65 eV (3.01).", "Largest site moment: 3.50 μB (3.47).", "VASP's U acts within its atomic spheres, on other orbitals than our DFT code's, so the codes differ more than they would without a U. They differ most for high-spin Fe²⁺, which this crystal has: in our tests VASP's gap was then 0.4 to 0.5 eV smaller, and its formation energy about 0.2 eV per Fe higher. VASP's fitted energies for Fe and Cl were matched to our DFT code's results, so the formation energies agree partly by construction.", "The repeat ended in the magnetic order that it was started in.", "VASP can't search for the lowest filling of the d orbitals, so it was started from the one that our DFT code found, and kept that. Started from free atoms instead, it finds the same filling."], "run_times": {"this_calculation": ["The learned potential PET-OMat, finite-difference Hessian to precondition DFT's relaxation (20 atoms): 11 s on 4 vCPUs (AMD EPYC).", "VASP, r²SCAN+U+rVV10 relaxation (20 atoms, 64 k-points, spin-polarised, 3 steps): 79 min on 32 vCPUs (Intel Xeon).", "VASP, r²SCAN+U+rVV10 single point (20 atoms, 64 k-points, spin-polarised): 38 min on 32 vCPUs (Intel Xeon).", "VASP, r²SCAN+U+rVV10 single point with band energies (20 atoms, 64 k-points, bands at 168 k-points, spin-polarised): 82 min on 32 vCPUs (Intel Xeon).", "Together these used 106 vCPU-hours."]}}], "notes_on_the_results": {"notes": ["By their coarse meshes of k-points, the list's energies can be several meV off.", "The crystal's relaxation moved far from the starting structure.", "The crystal's relaxation began in space group P-1 with 10 atoms in the primitive cell, and ended within 0.03 Å of the higher symmetry of space group C2/m.", "The crystal lies 77 meV per atom above another structure of this formula, one built by analogy with a form of TlMnCl₃, in space group Pnma.", "Spins are parallel out to 3.42 Å, and opposed in all of the Fe–Fe pairs at 4.68 Å and in all at 5.80 Å. The spins form (−1 1 1) layers 1.4 to 2.6 Å apart, two up and two down.", "This is the lowest state found from 18 collinear starts. The list's distances and energies, per Fe, are from rougher runs with fewer k-points, on the structure relaxed from parallel spins. With the two compared states relaxed and with the full k-points, this state lies 0.8 meV per Fe below parallel spins. The list leaves out further states, from −0.5 up.", "The electrons with a U may settle in several states, and this is the lowest that a search found in this cell."]}}